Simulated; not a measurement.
{"formula": "Y2NiRhB2N2", "space_group": "P-4m2", "property": "optical response and colour of a metal", "method": {"name": "r²SCAN", "program": "dft", "known_error": "In our tests on 21 metals, its reflectance near 633 nm missed the measured one by 4 percentage points in the median, but by 19 to 28 in copper, TiN and AuAl₂, and in an earlier test by 38 in VN."}, "notes": ["The spectrum is that of independent particles, without local fields or spin–orbit coupling. The free electrons' damping isn't calculated, but taken as 0.1 eV. The transitions between bands are smeared by 0.1 eV, and their lifetimes, which would smooth peaks and dips, are left out.", "A reflectance is a flat surface's at normal incidence, and the colour is that of its mirror reflection in daylight. They and ε are means over polarisations. The film is free-standing and has that mean ε, and the sunlight is AM1.5G. The sphere is far smaller than the wavelength, and a value for a range is a mean over photon energy.", "The lowest plasmon is taken as the first energy at which ε₁ rises through zero with an ε₂ under 2, or under 5 if that zero is sharp. The strongest peak of energy loss can lie far higher. Over 8 eV ε₁ often grazes zero, so the plasmon can be many eV wide, and another zero could have counted. Its energy hasn't been tested against measurement."], "values": {"unscreened_plasma_energy_of_free_electrons_eV": 4.38, "least_unscreened_plasma_energy_over_polarisations_eV": 4.13, "polarisation_of_plasmon_and_onset": "along c", "lowest_plasmon_eV": 10.47, "interband_onset_eV": null, "reflectance_percent": {"450 nm": 34, "550 nm": 34, "633 nm": 42, "650 nm": 42}, "permittivity_at_633_nm": {"ε1": 0.25, "ε2": 7.5}, "interband_ε2": {"0.5 eV": 12, "0.75 eV": 24, "1 eV": 23, "1.25 eV": 14, "1.5 eV": 9.3, "2 eV": 6.9, "3 eV": 9.7, "5 eV": 5.8}, "colour_CIELAB": {"L*": 66, "a*": 7, "b*": 2, "C*": 7}, "sunlight_absorbed_by_an_opaque_piece_percent": 51, "daylight_through_a_10_nm_film_percent": 50, "width_of_hyperbolic_range_eV": 0.0, "absorption_of_a_small_sphere_in_water_um2_per_um3": {"400 to 700 nm": 21, "700 to 1350 nm": 11}, "mean_interband_ε2_from_800_to_2500_nm": 18}, "structure": {"cell": {"a": 3.561, "c": 7.528}, "sites": [["Y", "2g", 0, 0.5, 0.3361], ["Ni", "1a", 0, 0, 0], ["Rh", "1b", 0.5, 0.5, 0], ["B", "2g", 0, 0.5, 0.8411], ["N", "2g", 0, 0.5, 0.645]], "relaxed_in": "r²SCAN", "starting_structure": "a calculated one from the Open Quantum Materials Database"}, "ground_state": {"method": "r²SCAN", "program": "dft", "energy_above_hull_meV_per_atom": 0, "magnetic_order": "none"}, "notes_on_the_results": {"notes": ["The free electrons' plasma energy is 4.38 eV (4.1 across c and 4.8 along c). The plasmon is given for light polarised along c, where the crystal conducts best. That polarisation's ε₁ first rises through zero at 1.55 eV, but with an ε₂ of 4.9 that is too damped to count as a plasmon. With such a loss a zero counts only if its width is under a fifth of its energy, and this one's width is 0.41 eV. The lowest zero that is sharp, or has little loss, is the plasmon at 10.47 eV.", "Up to 8 eV, the mean ε₂ of the transitions between bands has local peaks of 35 at 0.9 eV and 9.7 at 2.9 eV. For light polarised along c, the ε₂ of the transitions between bands is already over 1 at 0.3 eV, the lowest energy that is looked at, so no onset is given. A clear window, in which it stays under 1 just above the plasmon, is looked for only where the plasmon lies under 5 eV.", "At 633 nm, by axis, ε is −3.2 + 8.7i across c and 7.1 + 5.1i along c. Depending on the polarisation, it reflects 49% across c and 27% along c, a contrast of 23 points by the unrounded values.", "Between 0.5 and 5 eV, a small sphere of it in water absorbs with its most prominent peak at 2.16 eV, where its cross-section for each volume is 24 μm² per μm³ and ε is −1.0 + 6.2i for the polarisation that absorbs most. By 5 eV that cross-section has risen further, to 46. The sphere's plasmon needs ε₁ near −3.5 and a small ε₂.", "From 3.29 eV to 4.81 eV, ε₁ is negative for one polarisation and positive for another, and that is the widest of several such stretches. But to count as hyperbolic it has to be larger in size than ε₂ in both, and no such range is 0.05 eV wide. Within that stretch it comes nearest at 4.36 eV, where ε is 3.7 + 5.2i across c and −1.2 + 7.0i along c."]}, "run_times": {"this_property": ["r²SCAN single point with independent-particle optics (8 atoms, 576 k-points, 52 empty bands, k·p interpolation between the k-points): 6.8 min on 4 vCPUs (AMD EPYC)."]}}